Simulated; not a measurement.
{"reaction": "[RuF₂(H₂O)₄]⁺ + F⁻ ⇌ [RuF₃(H₂O)₃] + H₂O", "what": "Binding of F⁻, to give Ru(III) with 3 × fluoride, at a net charge of 0", "ligand": {"name": "fluoride", "as_a_neutral_molecule": "HF", "SMILES_without_its_movable_protons,_and_with_its_donors_numbered": "[F-:1]"}, "about": "An equilibrium in water at 25 °C and infinite dilution, of the sort that decides what wet etches, cleans and polishes dissolve and keep in solution. A complex here has one central atom, and is given in its lowest form found, with whatever number of bound waters that has. Ions and ligands are crossed to fill series, so many of these species would really precipitate, polymerise or react further, or form too slowly to be seen, and none of that is considered.", "series": ["Binding of F⁻, to give M(III) with 3 × fluoride, at a net charge of 0", "Binding of L, with a charge of −1, to give Ru(III) with 3 × L, at a net charge of 0", "Binding of F⁻, to give Ru(III) with n × fluoride, at a net charge of +3 − n"], "method": {"solvent": "There are two models of the water, both inside a continuum. The fuller one gives each solute 12 explicit outer waters, beyond any that are bound to its centre. The other has no outer waters. The continuum has no hydrogen bonds, and hydrates small or highly charged ions too weakly, so without outer waters a reaction that neutralises charge is often too favourable by many powers of ten.", "structures": "The learned potential OrbMol-v2, with a cheap continuum and corrections from DFT, searched the number of bound waters, the donors, the protons' places, the shape and the conformation. The lowest forms were then relaxed in B3LYP-D4 by PySCF, in C-PCM water with SMD's radii, with def2-SVP on H to F, def2-TZVP on heavier atoms (less the main groups' f functions), and diffuse functions on N, chalcogens and halogens. They were ranked by their free energy in ωB97M-V, the main method, less 8 kJ/mol for each bound water, which is our estimate of its gain from outer waters. The lowest was given outer waters, as were any close second and any likely form with one or two more bound waters, which may last only among outer ones. The lowest of those was then taken, by that method and the potential's vibrations, or by DFT's own where those were in doubt. It's used in every method. The model with no outer waters uses the form from which that cluster was begun, which needn't be its own lowest. Except under its clusters, a species is described below as it is with no outer waters.", "outer_waters": "The learned potential searched about 250 arrangements of the outer waters on that form, and B3LYP-D4 relaxed the whole of the likeliest cluster in which the solute keeps its protons and ligands. Its vibrations are from one-sided differences of DFT's forces, less the potential's estimate of their anharmonic error. A solute X has the chemical potential of X(H₂O)₁₂, less that of (H₂O)₁₂ at a twelfth of the liquid's concentration. One minimum so stands for the liquid's many arrangements. Bound waters may come off as it relaxes, which leaves more than 12 outer ones, and those further ones are subtracted at water's own chemical potential. The solute's conformation isn't searched again among the waters, so it may keep an inner hydrogen bond that they would really open. A free ligand, or an ion with only water's ligands, usually has the mean of two or three independent searches. Any CCSD(T) value with outer waters is ωB97M-V's, plus what CCSD(T) changes in the reaction without them, in which each proton is for this counted as H₃O⁺ less H₂O. There is none if a species has another form among the waters.", "free_energies": "All methods share the terms for nuclear motion: a rigid rotor with B3LYP-D4's unscaled harmonic vibrations, from differences of its forces, with Grimme's free-rotor entropy for modes under about 100 cm⁻¹. Small imaginary wavenumbers, which waters' nearly free turns often give, count as real. The terms include the spin's multiplicity and the symmetry number, which for a complex and its clusters is that of its donors on the nearest ideal polyhedron, halved if it's chiral and its ligand isn't. A linear complex has the whole molecule's, if that is larger. Other forms, conformers and orbital degeneracy aren't counted. Solutes are at 1 mol/L, and water is the pure liquid.", "energies": "Final energies are single points by PySCF, in the def2-TZVPD basis with density fitting, in SMD's continuum of water at 25 °C, with SMD18's radii for Br and I and at least 2 Å for each metal. Elements past Kr have def2's scalar-relativistic core potentials, and there is no other relativity, no spin–orbit coupling and no counterpoise correction. The second continuum is C-PCM, with 1.2 times the van der Waals radii (1.32 Å for H, and at least 2.4 Å for metals) and no surface tensions. The values in a vacuum are on the same structures. There most ions with two or more negative charges don't bind their last electrons, which only the basis holds in. Open shells are unrestricted. Several fillings of the centre's open shell were tried where its levels lie close.", "water": "With outer waters, a water molecule's chemical potential is the step from (H₂O)₁₂ to (H₂O)₁₃, by the means of about 16 searches of each. Without them, it's that of one molecule in the continuum, at 55.34 mol/L.", "properties": "Charges, spins and Wiberg's bond orders are of ωB97M-V's orbitals in SMD, in intrinsic atomic orbitals that are built on the free atoms' Hartree–Fock orbitals. The frontier levels are that calculation's too, where the lowest empty one is often a diffuse state, and the dipole is about the centre of mass.", "tests": "Of 464 species that were searched again with twice the starts, 13 came out over 14 kJ/mol lower with outer waters, which is 2.5 powers of ten in a constant, and 13 as much higher. The largest fall was 25 kJ/mol. Of 925 searches of outer waters on ions that had several, 1 ended over 25 kJ/mol above their middle one, or the lower of two. Such a stray is left out, but wouldn't be noticed in a complex with a ligand, which nearly always has only one. In 189 reactions with no outer waters, ωB97M-V/def2-QZVPPD was 2.9 kJ/mol from the main method on average (4.2% of their free energies' mean size). In 189 reactions with no outer waters, ωB97M-V by Psi4 was 0.9 kJ/mol from the main method on average (1.3% of their free energies' mean size).", "runs": "The runs below include those on rival forms, whose warnings needn't apply to the forms that are used."}, "results": [{"model": "with 12 outer waters", "equation": "[RuF₂(H₂O)₄]⁺ + F⁻ ⇌ [RuF₃(H₂O)₃] + H₂O", "known_error": "Against 553 binding constants that were measured, or follow from measured constants, ωB97M-V's values with 12 outer waters were 2.5 powers of ten off on average (50% of their mean size), with a mean error of +1.8. The other methods' average misses were: PBE0-D3(BJ) 3.3, r²SCAN-D4 2.9, CCSD(T) 2.5 (on 131). Between like-charged cases that differ only in the ion or the ligand, the 2741 changes were off by 67% of their measured mean size, and 92% of the 1754 of a power of ten or more had the right sign. Within one oxidation state, the 2708 changes were off by 67% of their measured mean size, and 92% of the 1736 of a power of ten or more had the right sign. The check of ωB97M-V, whose marks were 2 powers of ten, 50% and 85%, was missed. For the 270 with a ligand that we class, like this one, as binding by one donor, the mean error was +0.3, with a standard deviation of 1.9. For the 47 with this case's charges, the mean error was +0.0, with a standard deviation of 2.1. For the 44 with this ligand, the mean error was +0.1, with a standard deviation of 1.5. Too few have this ion to give an error for those.", "scatter": "Independent searches of one solute's outer waters scatter by about 6 kJ/mol, which here is a standard deviation of about 1.5 in the value.", "log₁₀ K of binding": {"ωB97M-V": -0.6, "PBE0-D3(BJ)": -1.8, "r²SCAN-D4": -1.2}, "agreement": "The 3 methods agree in sign, and span 1.2. They share the structures and the model of the water, whose errors aren't in that spread."}, {"model": "with no outer waters", "equation": "[RuF₂(H₂O)₄]⁺ + F⁻ ⇌ [RuF₃(H₂O)₃] + H₂O", "known_error": "Against 553 binding constants that were measured, or follow from measured constants, ωB97M-V's values with no outer waters were 9.3 powers of ten off on average (185% of their mean size), with a mean error of +9.3. The other methods' average misses were: PBE0-D3(BJ) 10.0, r²SCAN-D4 10.1, LC-ωPBE-D3(BJ) 10.4, CCSD(T) 9.1 (on 188). Between like-charged cases that differ only in the ion or the ligand, the 2741 changes were off by 121% of their measured mean size, and 93% of the 1754 of a power of ten or more had the right sign. Within one oxidation state, the 2708 changes were off by 120% of their measured mean size, and 93% of the 1736 of a power of ten or more had the right sign. The check of ωB97M-V, whose marks were 2 powers of ten, 50% and 85%, was missed. For the 270 with a ligand that we class, like this one, as binding by one donor, the mean error was +6.9, with a standard deviation of 5.1. For the 47 with this case's charges, the mean error was +7.4, with a standard deviation of 4.2. For the 44 with this ligand, the mean error was +14.4, with a standard deviation of 3.7. Too few have this ion to give an error for those.", "log₁₀ K of binding": {"ωB97M-V": 14.6, "PBE0-D3(BJ)": 14.3, "r²SCAN-D4": 15.6, "LC-ωPBE-D3(BJ)": 13.8}, "agreement": "The 4 methods agree in sign, and span 1.8, or 12% of ωB97M-V's value. They share the structures and the model of the water, whose errors aren't in that spread.", "in_another_continuum": {"ωB97M-V in C-PCM": 16.3}}], "free_energy's_parts_kJ_per_mol": {"ωB97M-V energy in a vacuum": -576.8, "ωB97M-V SMD solvation": 500.1, "B3LYP-D4 nuclear motion, with spin and symmetry": -6.9, "total with no outer waters": -83.5, "ωB97M-V change to the model with outer waters": 86.7, "total with 12 outer waters": 3.2}, "species": [{"species": "[RuF₂(H₂O)₄]⁺", "spin": "doublet", "spins_tried": ["doublet"], "ωB97M-V_⟨S²⟩": 0.752, "coordination_number": 6, "shape": "octahedral", "opposite_each_other": ["F and H₂O", "F and H₂O", "H₂O and H₂O"], "bonds_to_the_centre": [{"donor": "F", "B3LYP-D4_lengths_Å": [1.939, 1.939], "ωB97M-V_bond_orders": [0.52, 0.52]}, {"donor": "H₂O", "B3LYP-D4_lengths_Å": [2.08, 2.08, 2.1, 2.101], "ωB97M-V_bond_orders": [0.33, 0.33, 0.32, 0.32]}], "ωB97M-V_charges_e": {"Ru": 1.47, "F, on average": -0.65, "H₂O, on average": 0.2}, "ωB97M-V_spin_on_the_centre": 0.89, "most_positive_proton": {"on": "O", "ωB97M-V_charge_e": 0.449, "B3LYP-D4_bond_length_Å": 0.973}, "ωB97M-V_levels_eV": {"highest filled": -9.472, "lowest empty": -0.651}, "ωB97M-V_dipole_D": 12.35, "ωB97M-V_SMD_solvation_energy_kJ_per_mol": -405.5, "B3LYP-D4_zero_point_energy_kJ_per_mol": 278.3, "symmetry_number": 2, "searched": {"relaxations by the learned potential": 396, "constitutions ranked by DFT": 10, "forms that DFT began to relax": 12}, "its_clusters_with_outer_waters": [{"hydrogen_bonds_given_to_the_outer_waters": 8, "hydrogen_bonds_taken_from_them": 4, "ωB97M-V_charge_on_them_e": 0.5, "B3LYP-D4_bonds_to_the_centre_Å": {"F": [1.981, 2.005], "H₂O": [2.027, 2.048, 2.083, 2.125]}, "ωB97M-V_chemical_potential_less_that_with_no_outer_waters_kJ_per_mol": -62.7}]}, {"species": "F⁻", "spin": "singlet", "ωB97M-V_most_negative_donor's_charge_e": -1.0, "ωB97M-V_levels_eV": {"highest filled": -10.196, "lowest empty": 3.901}, "ωB97M-V_dipole_D": 0.0, "ωB97M-V_SMD_solvation_energy_kJ_per_mol": -358.7, "B3LYP-D4_zero_point_energy_kJ_per_mol": 0.0, "symmetry_number": 1, "its_clusters_with_outer_waters": [{"hydrogen_bonds_given_to_the_outer_waters": 0, "hydrogen_bonds_taken_from_them": 5, "ωB97M-V_charge_on_them_e": -0.36, "ωB97M-V_chemical_potential_less_that_with_no_outer_waters_kJ_per_mol": -73.5}, {"hydrogen_bonds_given_to_the_outer_waters": 0, "hydrogen_bonds_taken_from_them": 4, "ωB97M-V_charge_on_them_e": -0.35, "ωB97M-V_chemical_potential_less_that_with_no_outer_waters_kJ_per_mol": -68.4}, {"hydrogen_bonds_given_to_the_outer_waters": 0, "hydrogen_bonds_taken_from_them": 4, "ωB97M-V_charge_on_them_e": -0.33, "ωB97M-V_chemical_potential_less_that_with_no_outer_waters_kJ_per_mol": -70.5}]}, {"species": "[RuF₃(H₂O)₃]", "spin": "doublet", "spins_tried": ["doublet"], "ωB97M-V_⟨S²⟩": 0.752, "coordination_number": 6, "shape": "octahedral", "opposite_each_other": ["F and F", "F and H₂O", "H₂O and H₂O"], "bonds_to_the_centre": [{"donor": "F", "B3LYP-D4_lengths_Å": [1.952, 1.976, 1.977], "ωB97M-V_bond_orders": [0.5, 0.45, 0.45]}, {"donor": "H₂O", "B3LYP-D4_lengths_Å": [2.095, 2.108, 2.108], "ωB97M-V_bond_orders": [0.31, 0.31, 0.31]}], "ωB97M-V_charges_e": {"Ru": 1.48, "F, on average": -0.69, "H₂O, on average": 0.19}, "ωB97M-V_spin_on_the_centre": 0.89, "most_positive_proton": {"on": "O", "ωB97M-V_charge_e": 0.445, "B3LYP-D4_bond_length_Å": 0.973}, "ωB97M-V_levels_eV": {"highest filled": -8.827, "lowest empty": -0.105}, "ωB97M-V_dipole_D": 13.07, "ωB97M-V_SMD_solvation_energy_kJ_per_mol": -233.3, "B3LYP-D4_zero_point_energy_kJ_per_mol": 214.7, "symmetry_number": 2, "searched": {"relaxations by the learned potential": 528, "constitutions ranked by DFT": 12, "forms that DFT began to relax": 14}, "B3LYP-D4_harmonic_wavenumbers_cm⁻¹": "52 80 120 144 161 163 175 188 195 208 212 235 390 407 417 482 485 508 529 594 604 734 745 763 1594 1597 1598 3715 3718 3718 3786 3787 3792", "B3LYP-D4_atoms_Å": "Ru 0.000 0.000 0.000; F 0.224 0.183 1.955; F -0.149 -0.238 -1.956; F -1.541 1.198 0.014; O -1.318 -1.622 0.278; O 1.649 -1.292 -0.032; O 1.248 1.677 -0.278; H -0.919 -2.379 0.742; H 1.575 2.033 0.567; H 1.537 -2.137 0.437; H 2.044 1.491 -0.805; H -1.638 -1.978 -0.569; H 2.494 -0.917 0.272", "its_clusters_with_outer_waters": [{"hydrogen_bonds_given_to_the_outer_waters": 6, "hydrogen_bonds_taken_from_them": 6, "ωB97M-V_charge_on_them_e": 0.15, "B3LYP-D4_bonds_to_the_centre_Å": {"F": [1.974, 1.993, 2.016], "H₂O": [2.042, 2.096, 2.115]}, "ωB97M-V_chemical_potential_less_that_with_no_outer_waters_kJ_per_mol": -55.9}], "the_first_cluster's_B3LYP-D4_atoms_Å": "Ru 0.000 0.000 0.000; F -0.178 0.277 1.966; F 0.189 -0.285 -1.987; F -1.394 1.356 -0.335; O -1.510 -1.475 0.132; O 1.434 -1.417 0.324; O 1.437 1.521 -0.117; H -1.151 -2.285 0.567; H 1.717 1.768 0.800; H 1.095 -2.224 0.795; H 2.282 1.224 -0.558; H -1.798 -1.748 -0.780; H 2.290 -1.109 0.739; O -0.100 1.812 -3.779; H -0.060 1.112 -3.096; H 0.151 2.644 -3.306; O 3.458 3.048 -2.782; H 3.171 2.495 -3.557; H 4.158 3.628 -3.117; O 3.696 -0.368 1.261; H 4.444 -0.930 1.514; H 3.956 0.080 0.423; O 2.480 1.364 -4.694; H 2.650 0.503 -4.257; H 1.527 1.530 -4.488; O 2.131 1.612 2.526; H 2.787 0.919 2.300; H 1.287 1.121 2.599; O 0.802 4.098 -2.530; H 1.738 3.824 -2.441; H 0.400 4.059 -1.631; O -1.968 -1.836 -2.493; H -1.760 -2.709 -2.861; H -1.140 -1.316 -2.579; O 3.774 0.804 -1.222; H 3.486 0.125 -1.878; H 3.865 1.640 -1.737; O 2.599 -0.904 -3.009; H 1.693 -0.810 -2.637; H 2.755 -1.855 -3.107; O -0.019 -3.293 1.526; H -0.169 -2.916 2.433; H 0.037 -4.256 1.616; O -0.665 3.928 -0.173; H -0.930 2.977 -0.198; H -0.134 4.013 0.633; O -0.490 -1.760 3.685; H -0.377 -0.965 3.113; H 0.210 -1.694 4.352"}], "run_times": ["a search by a learned potential (OrbMol-v2, with a cheap continuum), with single points by B3LYP-D4 in C-PCM water in PySCF, 5 runs (3 to 16 atoms): 18 to 225 s each on 8 vCPUs (AMD EPYC).", "relaxation of the likeliest forms by B3LYP-D4 in C-PCM water, in PySCF, 4 runs (15 to 16 atoms): 606 to 710 s each on 8 vCPUs (AMD EPYC).", "a search by a learned potential (OrbMol-v2, with a cheap continuum), with single points and forces by B3LYP-D4 in C-PCM water in PySCF, 2 runs (13 to 15 atoms): 149 to 154 s each on 8 vCPUs (AMD EPYC).", "relaxation of the likeliest forms by B3LYP-D4 in C-PCM water, in PySCF (3 atoms): 17 s on 4 vCPUs (AMD EPYC).", "vibrations by B3LYP-D4 in C-PCM water, in PySCF (3 atoms): 5 s on 4 vCPUs (AMD EPYC).", "def2-TZVPD single points in PySCF, in four functionals in SMD water, and in ωB97M-V also in C-PCM and a vacuum, 9 runs (1 to 15 atoms): 8 to 347 s each on 4 vCPUs (AMD EPYC, Intel Xeon).", "vibrations by B3LYP-D4 in C-PCM water, in PySCF, 2 runs (13 to 15 atoms): 128 to 241 s each on 16 vCPUs (AMD EPYC).", "a search of outer waters by a learned potential (OrbMol-v2, with a cheap continuum), 5 runs (37 to 51 atoms): 409 to 1,011 s each on 32 vCPUs (AMD EPYC).", "relaxation with outer waters by B3LYP-D4 in C-PCM water, in PySCF, 5 runs (37 to 51 atoms): 219 to 938 s each on 16 vCPUs (AMD EPYC, Intel Xeon).", "vibrations with outer waters by B3LYP-D4 in C-PCM water, in PySCF, 9 runs (37 to 51 atoms): 590 to 1,755 s each on 32 vCPUs (AMD EPYC).", "def2-TZVPD single points in PySCF, in three functionals in SMD water, 2 runs (49 to 51 atoms): 1,323 to 1,328 s each on 16 vCPUs (AMD EPYC).", "single point by B3LYP-D4 in C-PCM water, in PySCF (1 atoms): 10 s on 4 vCPUs (AMD EPYC).", "def2-TZVPD single points in PySCF, in three functionals in SMD water, 3 runs (37 atoms): 510 to 528 s each on 8 vCPUs (AMD EPYC)."]}